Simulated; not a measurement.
{"formula": "CrVMoO7", "space_group": "P-1", "property": "refractive index and optical absorption", "method": {"name": "r²SCAN+U by independent particles, moved to HSE06's gap, without excitons, local fields, phonons or spin–orbit coupling", "program": "dft", "known_error": "We have no test on magnets, and in our tests on 54 other crystals with direct gaps over 1.2 eV, it missed the refractive index measured below the gap by 3% on average."}, "notes": ["In a magnet one shift for all transitions is crude, and those within an ion's own shell, which colour many such crystals, are missing.", "The onsets share the error of HSE06's gap. In our tests on 44 magnetic insulators of 3d metals, HSE06 missed the measured gap, mostly an edge of absorption, by 0.7 eV on average, and was usually too wide.", "The remaining notes are on the crystal's structure and ground state.", "In our tests on oxides, the gap in r²SCAN with a U missed measured ones by 0.5 eV on average, and was about as often too wide as too narrow.", "r²SCAN+U can choose the wrong magnetic order, or give one to a crystal that really has none."], "values": {"refractive_index_at_long_wavelengths": 2.1, "electronic_permittivity": 4.43, "refractive_index_at_589_nm": 2.18, "refractive_index_at_589_nm_by_polarisation": {"at 23° from c": 2.11, "at 30° from b": 2.2, "at 36° from a": 2.24}, "birefringence_at_long_wavelengths": 0.119, "birefringence_at_589_nm": 0.13, "abbe_number": 19, "onset_of_direct_absorption_at_1_per_μm_eV": 3.82, "onset_above_band_gap_eV": 0.06, "onset_of_direct_absorption_at_10_per_μm_eV": 4.03, "direct_absorption_at_589_nm_per_μm": 0, "efficiency_of_an_ideal_solar_cell_0.5_μm_thick_by_direct_absorption_percent": 0.2}, "structure": {"cell": {"a": 5.522, "b": 6.608, "c": 7.867, "alpha": 83.85, "beta": 90.49, "gamma": 78.25}, "sites": [["Cr", "2i", 0.1732, 0.3124, 0.0951], ["V", "2i", 0.3112, 0.7604, 0.164], ["Mo", "2i", 0.2875, 0.7898, 0.6091], ["O", "2i", 0.0591, 0.6822, 0.7181], ["O", "2i", 0.108, 0.6234, 0.0745], ["O", "2i", 0.2062, 0.0123, 0.1119], ["O", "2i", 0.2092, 0.0539, 0.5972], ["O", "2i", 0.3366, 0.7034, 0.3926], ["O", "2i", 0.4105, 0.3093, 0.9149], ["O", "2i", 0.437, 0.2911, 0.2649]], "relaxed_in": "r²SCAN+U (U = 1 eV on Cr, 1 eV on V and 2.7 eV on Mo)", "starting_structure": "a measured one from the Crystallography Open Database"}, "ground_state": {"method": "r²SCAN+U", "program": "dft", "energy_above_hull_meV_per_atom": 5, "magnetic_order": "antiferromagnetic"}, "notes_on_the_results": {"notes": ["Every transition is moved up by 1.27 eV, which makes the least direct gap 3.80 eV, as in HSE06. The band gap in HSE06 is 3.75 eV, and without phonons nothing is absorbed between the two.", "The transition across r²SCAN+U's least direct gap is weak: its Kane energy 2|p|²/m is 0.11 eV, as a mean over polarisations. The first transition at that point whose mean Kane energy is 1 eV or more lies 1.58 eV higher.", "The polarisations' onsets lie close together: their spread, from where one reaches 1 per μm to where all do, is 0.07 eV.", "Up to 11 eV, the mean ε₂, smoothed, has peaks of 2.6 at 4.3 eV and 6.9 at 6.4 eV."]}, "run_times": {"this_property": ["HSE06 single point with band energies (40 atoms, 18 k-points, bands at 2 k-points, spin-polarised): 6.3 min on 32 vCPUs (AMD EPYC).", "r²SCAN+U single point with independent-particle optics, 2 runs (40 atoms, 80 k-points, spin-polarised): 92 s (1 k-point for the optics, 123 empty bands) and 1.8 h (179 empty bands) on 16 vCPUs (AMD EPYC).", "Together these used 32 vCPU-hours."]}}